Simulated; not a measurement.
{"formula": "W3Mo2Cr", "space_group": "Cmmm", "property": "relaxed structure and formation energy", "method": {"name": "r²SCAN", "program": "dft", "known_error": "On magnetic metals in our tests, it missed measured formation enthalpies by 0.08 eV per atom and volumes by 2% on average. Its competing phases and elements may have used any of our builds. Put on one zero, their energies agreed within 0.13 meV per atom in nine of ten, but about one magnetic run in fifty ended in another state."}, "notes": ["A learned potential took the relaxation's first steps, and DFT finished it. No distortion of lower symmetry was looked for, except any that an order of spins or orbitals brings, so the crystal may be unstable against one.", "The values with spin–orbit coupling rest on a further run, with no atom moved and the spins started along c. All the others leave it out.", "The hull is built from a list of measured and predicted phases of these elements, in the same method. Most of those were relaxed by a learned potential and then loosely by DFT, which in a few left the potential's cell as it was.", "In our tests the cohesive energies of 22 transition metals missed by 0.4 eV per atom on average, and a compound carries its elements' errors in proportion.", "The states at the Fermi level are averaged over about 0.1 eV.", "A label such as W1 counts that element's sites, in the structure's order.", "The formation energy is relative to bcc W, bcc Mo and antiferromagnetic bcc Cr.", "Our list of phases has no other structure of this formula, so none was compared.", "r²SCAN puts the magnetic metals Cr, Fe and Co too low in energy beside many of their compounds, so one that has been made can seem unstable, most of all where that element is among its competing phases. In our tests, the formation energies of CoSb, Co₂P, Zr₂Co, HfCo₂, FeGe, FeSi and Cr₃Si lay about 0.1 to 0.2 eV per atom above measured ones, but those of Pt's alloys with Cr or Fe (CrPt₃, FePt, FePt₃ and Fe₃Pt) lay about as far below."], "caution": "Some of these results are doubtful; see the notes after them.", "structure": {"cell": {"a": 4.403, "b": 13.223, "c": 6.225}, "sites": [["W", "4k", 0, 0, 0.2535], ["W", "8n", 0, 0.3313, 0.2566], ["Mo", "2b", 0.5, 0, 0], ["Mo", "2c", 0.5, 0, 0.5], ["Mo", "4i", 0, 0.1669, 0], ["Cr", "4j", 0, 0.1679, 0.5]], "relaxed_in": "r²SCAN", "before_relaxation": {"source": "a calculated one from the Alexandria database", "space_group": "Cmmm", "cell": {"a": 4.423, "b": 13.285, "c": 6.273}, "sites": [["W", "4k", 0, 0, 0.2539], ["W", "8n", 0, 0.3312, 0.2569], ["Mo", "2b", 0.5, 0, 0], ["Mo", "2c", 0.5, 0, 0.5], ["Mo", "4i", 0, 0.1669, 0], ["Cr", "4j", 0, 0.1679, 0.5]]}}, "values": {"formation_energy_eV_per_atom": 0.077, "energy_above_hull_meV_per_atom": 82, "cohesive_energy_eV_per_atom": 6.37, "band_gap_eV": 0.0, "states_at_fermi_level_per_eV_per_atom": 0.46, "unenhanced_sommerfeld_coefficient_mJ_per_K2_per_mol_of_atoms": 1.08, "density_g_per_cm3": 14.58, "volume_Å3_per_atom": 15.1, "magnetic_order": "ferromagnetic", "kind_of_order_is_decided_in_this_method": false, "net_moment_μB_per_formula_unit": 0.18, "formation_energy_with_spin_orbit_eV_per_atom": 0.083, "band_gap_with_spin_orbit_eV": 0.0, "dimensions_of_bonding": 3, "is_polar": false, "nearest_neighbours_Å": {"W–Cr": 2.64, "W–Mo": 2.68}, "neighbours": {"W1": "6 Mo (2 at 2.68 and 4 at 2.71 Å), 2 Cr at 2.70 Å and 6 W (1 at 3.07, 4 at 3.13 and 1 at 3.16 Å)", "W2": "3 Cr (1 at 2.64 and 2 at 2.67 Å), 5 Mo (2 at 2.70, 2 at 2.72 and 1 at 2.74 Å) and 6 W at 3.03 to 3.19 Å", "Mo1": "8 W (4 at 2.71 and 4 at 2.74 Å) and 6 Mo (2 at 3.11 and 4 at 3.12 Å)", "Mo2": "8 W (4 at 2.68 and 4 at 2.70 Å), 2 Mo at 3.11 Å and 4 Cr at 3.13 Å", "Mo3": "8 W (2 at 2.70, 2 at 2.71 and 4 at 2.72 Å), 4 Mo (2 at 3.11 and 2 at 3.12 Å) and 2 Cr at 3.11 Å", "Cr": "8 W (2 at 2.64, 4 at 2.67 and 2 at 2.70 Å), 2 Cr at 3.09 Å and 4 Mo (2 at 3.11 and 2 at 3.13 Å)"}, "lowest_mixture_of_other_formulas": [{"formula": "WMo", "space_group": "Pm-3m", "share_of_atoms": 0.611, "formation_energy_eV_per_atom": -0.008, "structure_is_from": "OQMD"}, {"formula": "W7Mo", "space_group": "R-3m", "share_of_atoms": 0.222, "formation_energy_eV_per_atom": -0.003, "structure_is_from": "Alexandria"}, {"formula": "Cr", "share_of_atoms": 0.167}], "energy_above_that_mixture_meV_per_atom": 82}, "notes_on_the_results": {"notes": ["The magnetic order is undecided, since the lowest states are too close to rank with confidence. DFT often gives a metal weak moments that the real one lacks, so this one's may not be real.", "Its states at the Fermi level have no value with spin–orbit coupling, since the ground state and the further runs with it and without it don't all have the same net moment, which may or may not be the coupling's doing."]}, "run_times": {"relaxation_and_ground_state": ["The learned potential PET-OMat, first guess at the structure, which DFT may not use (12 atoms): 12 s on 4 vCPUs (AMD EPYC).", "r²SCAN single point, 6 runs (12 atoms): from 17 s (192 k-points, light settings) to 2.1 min (200 k-points, spin-polarised, light settings) on 4 vCPUs (Intel Xeon), summing to 4.9 min.", "r²SCAN single point, 16 runs (spin-polarised): from 12 s (24 atoms, 96 k-points, light settings) to 1.9 min (24 atoms, 252 k-points) on 16 vCPUs, summing to 9.5 min.", "r²SCAN relaxation, 8 runs: from 12 s (12 atoms, 192 k-points, spin-polarised, 4 steps) to 2.9 min (24 atoms, 96 k-points, spin-polarised, 8 steps) on 16 vCPUs, summing to 7.7 min.", "r²SCAN single point, 2 runs (12 atoms, 160 k-points, spin-polarised, light settings): 1.9 to 6.3 min each on 4 vCPUs (Intel Xeon).", "r²SCAN single point, 2 runs (24 atoms, 80 k-points, spin-polarised, light settings): 29 to 56 s each on 16 vCPUs.", "r²SCAN single point with band energies (12 atoms, 480 k-points, bands at 204 k-points, spin-polarised): 23 s on 16 vCPUs (AMD EPYC).", "r²SCAN single point with density of states (12 atoms, 135 k-points, 1,080-point k-mesh for the density of states, spin-polarised): 14 s on 16 vCPUs (AMD EPYC).", "r²SCAN+SOC single point with density of states (12 atoms, 135 k-points, 1,080-point k-mesh for the density of states): 1.7 min on 16 vCPUs (Intel Xeon).", "Together these used 6.4 vCPU-hours."]}}